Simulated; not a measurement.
{"formula": "BaCuCmO2(BO3)", "space_group": "P4bm", "property": "a calculation that gave no result", "of": {"calculation": "a fit to the energies of spin orders", "settings": {"transition": "Néel"}}, "method": {"name": "a fit to the energies of spin orders, for the crystal as relaxed in r²SCAN+U (U = 3 eV on Cu)", "program": "The DFT code for the ground state"}, "notes": ["The remaining notes are on the crystal's structure and ground state.", "Nearly all the compounds of Cm from which the hull is built are copies of like elements' compounds, so a missing competing phase is likelier than usual.", "In our tests on ten oxides and oxychlorides of divalent Cu, the gap in r²SCAN with a U missed measured ones by 0.4 eV on average, and was from 1.0 too narrow to 0.4 too wide.", "With spin–orbit coupling a gap in r²SCAN+U is usually too narrow, so it needn't be nearer the real one than the gap without.", "r²SCAN+U can choose the wrong magnetic order, or give one to a crystal that really has none."], "structure": {"cell": {"a": 5.519, "c": 7.457}, "sites": [["Ba", "2a", 0, 0, 0], ["Cu", "2b", 0.5, 0, 0.2715], ["Cm", "2a", 0, 0, 0.4938], ["B", "2b", 0.5, 0, 0.7598], ["O", "2b", 0.5, 0, 0.9455], ["O", "4c", 0.1554, 0.6554, 0.6713], ["O", "4c", 0.2526, 0.7526, 0.2898]], "relaxed_in": "r²SCAN+U (U = 3 eV on Cu)", "starting_structure": "a guess, made by putting other elements into another crystal's structure, with its cell estimated from like compounds, by learned potentials and a fit to DFT's volumes"}, "ground_state": {"method": "r²SCAN+U", "program": "dft", "energy_above_hull_meV_per_atom": 0, "magnetic_order": "antiferromagnetic"}, "notes_on_the_results": {"notes": ["The calculation in r²SCAN+U (U = 3 eV on Cu) gave no ordering temperature. The couplings were to be fitted to the energies of collinear orders. 14 runs were made, in cells of up to 36 atoms, of which 7 are left out, for moments that changed their sizes or directions. The k-meshes have 24 to 36 points. That leaves too few to fix the couplings, so there are no values. Spins that turn over or change size with their order don't follow a Heisenberg model."]}, "run_times": {"this_calculation": ["r²SCAN+U single point, 9 runs (spin-polarised): from 92 s (18 atoms, 36 k-points) to 5.0 min (36 atoms, 18 k-points) on 4 vCPUs (Intel Xeon), summing to 23 min.", "r²SCAN+U single point, 5 runs (36 atoms, spin-polarised): from 72 s (24 k-points) to 1.9 min (3×3×3 k-mesh) on 16 vCPUs (Intel Xeon), summing to 7.7 min.", "Together these used 3.6 vCPU-hours."]}}